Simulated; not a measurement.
{"formula": "Nd3CuGeS7", "space_group": "P6_3", "property": "second-order optical susceptibility", "method": {"name": "r²SCAN perturbation theory to third order, for the electrons at low frequency with the ions held", "program": "Our DFT code, with our own scripts for the figures over directions", "known_error": "In our tests on 17 crystals with gaps over 1.5 eV in r²SCAN, a main entry was typically 15% from the one measured with infrared light and at worst 3 times it, in NaNO₂, and small entries were far rougher."}, "notes": ["The response has local fields but no excitons, and keeps r²SCAN's own gap, which is about 1.9 eV on its k-mesh, though a mesh can miss the band edges.", "d is half of χ⁽²⁾, in Voigt's notation with x along a and z along c. Symmetry, and Kleinman's at low frequency, gives the entries that aren't listed, and all change sign in the inverted crystal.", "A powder's d is Kurtz and Perry's root mean square over orientations, which ignores phase matching. The largest d is a size, without its sign.", "Copper's filled 3d levels lie too high in r²SCAN, which often makes the gap far too narrow, so the electrons' response may be several times too large.", "The tests that give the known error had no compound of Nd.", "The remaining notes are on the crystal's structure and ground state.", "Nd is calculated as trivalent, with its 4f electrons held in the core, so their moment and levels are left out. Its PAW file is pslibrary's, regenerated with an added f projector that was set by agreement with VASP.", "r²SCAN puts Cu's and Ag's filled d levels too high, so such a compound's gap is typically 0.6 to 1.1 eV too narrow, and can close."], "values": {"powder_d_pm_per_V": 3.68, "largest_d_with_pump_and_harmonic_polarised_alike_pm_per_V": 4.29, "light_polarised_for_that_d": "at θ = 56° from z, at any φ", "d_pm_per_V": {"d31": 3.85, "d33": -0.83}, "refractive_indices_for_light_polarised": {"across c": 2.669, "along c": 2.605}, "miller_ratio_pm_per_V": 0.017}, "structure": {"cell": {"a": 10.191, "c": 5.857}, "sites": [["Nd", "6c", 0.1276, 0.3567, 0], ["Cu", "2a", 0, 0, 0.4686], ["Ge", "2b", "1/3", "2/3", 0.5832], ["S", "2b", "1/3", "2/3", 0.2106], ["S", "6c", 0.0905, 0.2514, 0.4795], ["S", "6c", 0.1051, 0.5838, 0.7354]], "relaxed_in": "r²SCAN", "starting_structure": "a calculated one from the Materials Project"}, "ground_state": {"method": "r²SCAN", "program": "our DFT code", "energy_above_hull_meV_per_atom": 0, "magnetic_order_without_4f_moments": "none"}, "notes_on_the_results": {"notes": ["Miller's ratio is the powder's d over the cube of the mean linear susceptibility. The run bounds its own numerical error at 0.07 pm/V in an entry of d."]}, "run_times": {"this_property": ["Our DFT code, r²SCAN DFPT Raman tensors and χ⁽²⁾ with their ground state (24 atoms, 36 k-points, 288-point k-mesh for the field's response in a reduced basis): 66 min on 32 vCPUs (Intel Xeon)."]}}